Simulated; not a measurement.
{"formula": "NaSr4Sb3O12", "space_group": "P2_1/c", "property": "band gap", "method": {"name": "HSE06, without phonons or spin–orbit coupling, but for the values that name the coupling", "program": "dft", "known_error": "In our tests on crystals other than halides to which it gave 4 to 6 eV, HSE06 missed 14 measured band gaps by 0.4 eV on average, nearly always too narrow, and 28 edges of absorption by as much, either way."}, "notes": ["Whether the gap is direct is left open, since the calculated cell is nearly 2 copies of a smaller one, whose bands it folds together.", "The change that spin–orbit coupling makes to the gap is from HSE06 made self-consistent with it."], "structure": {"cell": {"a": 8.119, "b": 8.103, "c": 11.453, "beta": 134.83}, "sites": [["Na", "2a", 0, 0, 0], ["Sr", "4e", 0.0268, 0.246, 0.2617], ["Sr", "4e", 0.4618, 0.7454, 0.7262], ["Sb", "2b", 0.5, 0, 0], ["Sb", "2c", 0, 0, 0.5], ["Sb", "2d", 0.5, 0, 0.5], ["O", "4e", 0.015, 0.7282, 0.0391], ["O", "4e", 0.2144, 0.5352, 0.9643], ["O", "4e", 0.2393, 0.5353, 0.4667], ["O", "4e", 0.2844, 0.0373, 0.7498], ["O", "4e", 0.3039, 0.0339, 0.2721], ["O", "4e", 0.4863, 0.2499, 0.0288]], "relaxed_in": "r²SCAN", "starting_structure": "a calculated one from the Materials Project"}, "values": {"band_gap_eV": 4.08, "gap_type": null, "least_direct_gap_eV": null, "band_gap_with_spin_orbit_eV": 4.08}, "ground_state": {"method": "r²SCAN", "program": "dft", "energy_above_hull_meV_per_atom": 15, "band_gap_eV": 3.06, "band_gap_with_spin_orbit_eV": 3.06, "magnetic_order": "none"}, "run_times": {"this_property": ["HSE06 single point with band energies (40 atoms, 12 k-points, bands at 6 k-points): 46 s on 16 vCPUs (AMD EPYC).", "HSE06 single point (40 atoms, 8 k-points): 23 s on 16 vCPUs (AMD EPYC).", "HSE06+SOC single point (40 atoms, 8 k-points): 2.1 min on 32 vCPUs (AMD EPYC).", "Together these used 85 vCPU-minutes."]}}